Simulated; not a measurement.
{"material": "amorphous SiO₂/largely crystalline HfO₂ with an oxide layer of Pb", "family": "dipole layers between amorphous silica and largely crystalline hafnia", "design": {"dopant": "Pb", "codopant": null, "share": 50}, "added_cations_1e14_per_cm2": {"Pb": 7.26}, "method": "Learned potentials made this structure. NEP89 quenched the two films, and PET-MAD relaxed them, and then, with every mass set to 25 u, melted the middle of the stack at 5000 K, held it at 3200 K for 4.5 ps, cooled it to 1400 K in 9 ps and then to 100 K, and relaxed it. r²SCAN at 500 eV (PAW, Γ point, dipole correction) then relaxed it for up to 12 steps, towards 0.12 eV/Å. Atoms tagged 0 stayed where the potentials put them, and those tagged 2 moved as one body. The undoped stacks' and crystalline oxides' values were calculated beforehand in the DFT code, with the same PAW files. A threshold shift is the vacuum step of a blank, which is the same stack with a layer of HfO₂, less this stack's.", "check_against_measurements": "This method missed its check: for six elements, differences between mean shifts were 0.32 V off, where 0.25 was allowed and predicting no change gives 0.44. That supports a large change's direction, and not its size. The other quantities are unchecked. No measured shift was compared for Pb.", "limits": "There is no silicon channel, gate metal or fixed charge, and the layer was put at the interface by hand. The potentials have no explicit long-range electrostatics. PET-MAD's energies favour large dipoles more than r²SCAN's do, so it probably exaggerates differences between layers. The slab's free faces can set its gap. The melt's height is fixed by an assumed volume for each oxide, which the added thickness mostly repeats.", "note": "This is one small glass. Its step scatters from glass to glass by 0.6 to 1.2 V, depending on the layer, so only the mean of many is a prediction. A state's shares are as the DFT code divides it among the atoms, and another division would give other shares.", "zero_of_the_shifts": "The blank only adds HfO₂ to HfO₂, which should shift nothing, yet its vacuum step lies 0.26 ± 0.05 V from that of the stack with no layer, for an unknown cause. So the zero of these shifts is unsure by about that much, and those from the blank were mostly more negative than the measured ones.", "threshold_shift_of_all_cells_V": {"mean": -0.876, "standard_error": 0.071, "cells": 128, "mean_from_the_stack_with_no_layer": -0.611}, "r2SCAN": {"vacuum_step_hafnia_less_silica_eV": -0.867, "slab_gap_eV": 3.502, "highest_filled_state_shares": {"Si": 0.01, "O": 0.76, "Hf": 0.02, "Pb": 0.22}, "lowest_empty_state_shares": {"Si": 0.01, "O": 0.41, "Hf": 0.06, "Pb": 0.52}, "threshold_shift_V": -0.399, "largest_force_left_eV_per_angstrom": 0.077, "dopants": {"Pb": {"effective_coordination_number": 3.34, "oxygen_bond_angstrom": 2.33, "share_of_its_oxygens_on_Si": 0.2, "share_of_its_oxygens_on_Hf": 0.8}}, "Si_O_Si_bridges": 46, "oxygens_on_one_Si": 4, "O_O_bonds": 0}, "structure_from_the_learned_potentials": {"cell_angstrom": [10.5, 10.5, 30.0], "elements": "Si O Si O O O O O O Si O O Si O O O Si O O O Si O O O Si O O O O O Si O Si Si Si Si Si Si O O O O O Si Si O O O Si O O Si O Si Si O O Si O Si O O O O Si O O O O O Si O O O O Hf O O O O Hf O O Hf O Hf Hf O O O O O Hf O Hf O Hf O Hf Hf Hf O Hf O Hf O Hf O Hf O O Hf O O Hf O Hf O O O O O O Hf Hf Hf Hf O O O O Hf O O O O O O O O O Hf O O Pb Pb Pb O Pb Pb O O Pb O Pb O Pb O O O", "tags": "1101011001111011100000001111101011110001110010010010100110011011100100011222211212221212111121121112121222112221121122111211122112222222111122121111111111111111", "positions_angstrom": [[10.434, 2.153, 13.064], [8.845, 1.846, 12.888], [9.562, 9.841, 6.663], [0.696, 5.293, 10.33], [8.583, 8.67, 6.055], [0.204, 3.621, 12.34], [0.923, 1.241, 12.163], [3.155, 3.699, 8.218], [9.185, 4.072, 5.958], [3.672, 5.72, 11.613], [1.451, 10.242, 10.082], [9.952, 9.717, 11.862], [7.869, 7.263, 9.662], [2.905, 9.26, 7.95], [3.661, 8.879, 10.42], [5.827, 3.577, 9.967], [2.347, 9.023, 9.47], [1.441, 1.63, 7.654], [7.373, 2.01, 6.137], [2.531, 6.176, 7.668], [7.741, 3.559, 6.589], [5.068, 5.57, 7.948], [2.299, 7.861, 5.727], [6.284, 1.317, 8.409], [0.964, 10.244, 11.639], [1.47, 2.948, 10.009], [7.928, 8.286, 10.932], [5.173, 5.246, 11.978], [6.171, 10.382, 14.887], [8.574, 0.166, 7.68], [5.322, 0.405, 13.596], [7.752, 3.458, 8.245], [3.532, 8.766, 12.042], [6.886, 2.546, 9.269], [6.366, 4.697, 11.037], [7.52, 2.167, 12.043], [7.122, 0.737, 7.152], [2.515, 6.272, 6.05], [0.587, 4.054, 7.673], [2.064, 9.355, 12.472], [6.278, 1.284, 12.573], [3.565, 5.795, 10.007], [2.121, 0.061, 5.749], [1.067, 1.28, 6.085], [9.081, 8.376, 12.104], [4.037, 5.784, 5.573], [10.129, 0.573, 5.75], [1.376, 7.732, 9.685], [3.575, 5.255, 8.502], [0.416, 9.106, 7.174], [7.276, 3.814, 12.085], [7.108, 8.424, 6.754], [10.172, 7.177, 11.733], [5.492, 5.781, 6.387], [1.964, 9.177, 6.624], [7.085, 5.924, 10.235], [4.726, 9.563, 12.779], [1.657, 3.068, 8.39], [7.347, 8.009, 8.313], [1.251, 4.057, 11.187], [9.39, 6.84, 9.261], [6.373, 9.893, 6.594], [3.478, 7.151, 12.362], [2.573, 4.587, 12.017], [0.186, 6.794, 10.225], [0.985, 2.749, 5.376], [1.237, 5.369, 5.502], [7.77, 1.892, 10.458], [6.233, 7.219, 6.121], [6.572, 4.59, 6.061], [0.334, 4.105, 6.073], [8.556, 8.125, 13.592], [3.889, 7.963, 16.949], [2.392, 8.264, 22.804], [0.629, 3.331, 24.619], [4.141, 7.15, 23.091], [5.887, 5.744, 22.605], [0.446, 1.542, 20.769], [5.963, 1.759, 18.939], [7.645, 0.524, 24.556], [7.636, 3.034, 19.016], [4.137, 3.335, 24.617], [0.636, 0.522, 24.562], [4.135, 1.899, 23.092], [7.853, 3.62, 17.099], [0.641, 7.148, 23.097], [9.426, 5.435, 20.562], [7.633, 3.333, 24.615], [0.669, 6.382, 17.29], [7.692, 6.908, 20.968], [0.9, 9.146, 17.412], [2.471, 1.733, 18.839], [9.383, 4.483, 24.192], [0.754, 4.369, 20.744], [5.936, 5.582, 20.477], [2.379, 0.487, 22.607], [9.216, 0.414, 20.464], [9.057, 1.399, 18.72], [4.276, 7.916, 18.852], [2.383, 4.482, 24.192], [4.14, 2.989, 19.11], [5.885, 3.015, 22.797], [0.532, 7.71, 18.794], [4.134, 5.774, 24.558], [0.631, 1.897, 23.09], [4.147, 8.582, 24.619], [7.843, 8.149, 19.177], [0.547, 6.905, 20.865], [5.886, 4.484, 24.186], [7.641, 8.583, 24.617], [5.892, 8.267, 22.796], [5.853, 0.514, 20.477], [9.752, 9.166, 19.587], [9.384, 5.743, 22.612], [2.468, 5.551, 20.518], [9.5, 4.063, 19.021], [9.394, 9.735, 24.188], [9.394, 8.265, 22.804], [6.087, 7.045, 18.894], [0.467, 3.301, 17.187], [10.458, 4.924, 15.127], [0.646, 8.58, 24.624], [5.849, 4.353, 18.774], [9.608, 5.013, 16.965], [0.874, 3.017, 19.127], [7.636, 1.899, 23.086], [5.894, 9.732, 24.187], [7.609, 4.373, 20.623], [7.407, 9.696, 20.372], [5.888, 0.49, 22.605], [7.632, 5.776, 24.564], [7.641, 7.15, 23.092], [4.138, 0.524, 24.561], [2.382, 3.011, 22.807], [9.39, 0.49, 22.601], [2.377, 5.739, 22.609], [4.385, 2.914, 17.045], [4.218, 4.396, 20.707], [4.255, 6.937, 20.89], [4.647, 9.716, 19.508], [0.635, 5.772, 24.569], [2.392, 9.733, 24.193], [7.646, 1.699, 20.949], [9.383, 3.017, 22.799], [8.844, 5.643, 13.829], [5.899, 4.536, 16.47], [6.816, 8.194, 15.434], [4.156, 1.621, 20.915], [9.547, 0.102, 16.816], [2.338, 0.037, 20.296], [7.871, 8.986, 17.345], [2.443, 7.145, 19.18], [4.273, 0.777, 16.356], [4.12, 1.294, 14.2], [1.925, 7.752, 15.877], [0.332, 2.035, 14.591], [1.723, 3.555, 15.365], [9.204, 6.618, 18.838], [2.487, 4.282, 18.9], [8.218, 6.094, 15.96]]}, "structure_after_r2SCAN": {"cell_angstrom": [10.5, 10.5, 30.0], "elements": "Si O Si O O O O O O Si O O Si O O O Si O O O Si O O O Si O O O O O Si O Si Si Si Si Si Si O O O O O Si Si O O O Si O O Si O Si Si O O Si O Si O O O O Si O O O O O Si O O O O Hf O O O O Hf O O Hf O Hf Hf O O O O O Hf O Hf O Hf O Hf Hf Hf O Hf O Hf O Hf O Hf O O Hf O O Hf O Hf O O O O O O Hf Hf Hf Hf O O O O Hf O O O O O O O O O Hf O O Pb Pb Pb O Pb Pb O O Pb O Pb O Pb O O O", "tags": "1101011001111011100000001111101011110001110010010010100110011011100100011222211212221212111121121112121222112221121122111211122112222222111122121111111111111111", "positions_angstrom": [[10.459, 2.245, 13.05], [8.881, 1.874, 12.88], [9.562, 9.841, 6.663], [0.751, 5.371, 10.314], [8.583, 8.67, 6.055], [0.188, 3.692, 12.287], [0.983, 1.319, 12.201], [3.155, 3.699, 8.218], [9.185, 4.072, 5.958], [3.702, 5.761, 11.598], [1.555, 10.357, 10.058], [10.017, 9.823, 11.731], [7.907, 7.289, 9.652], [2.905, 9.26, 7.95], [3.727, 8.937, 10.403], [5.85, 3.583, 9.966], [2.399, 9.088, 9.48], [1.441, 1.63, 7.654], [7.373, 2.01, 6.137], [2.531, 6.176, 7.668], [7.741, 3.559, 6.589], [5.068, 5.57, 7.948], [2.299, 7.861, 5.727], [6.284, 1.317, 8.409], [1.04, 10.348, 11.603], [1.469, 2.995, 10.007], [7.972, 8.343, 10.889], [5.205, 5.277, 11.939], [6.222, 10.626, 14.825], [8.574, 0.166, 7.68], [5.332, 0.526, 13.525], [7.752, 3.458, 8.245], [3.594, 8.826, 12.024], [6.899, 2.543, 9.269], [6.406, 4.718, 11.013], [7.572, 2.207, 12.008], [7.122, 0.737, 7.152], [2.515, 6.272, 6.05], [0.587, 4.054, 7.673], [2.121, 9.427, 12.43], [6.288, 1.364, 12.474], [3.577, 5.817, 9.995], [2.121, 0.061, 5.749], [1.067, 1.28, 6.085], [9.139, 8.503, 12.038], [4.037, 5.784, 5.573], [10.129, 0.573, 5.75], [1.409, 7.817, 9.693], [3.575, 5.255, 8.502], [0.416, 9.106, 7.174], [7.338, 3.852, 12.05], [7.108, 8.424, 6.754], [10.214, 7.274, 11.711], [5.492, 5.781, 6.387], [1.964, 9.177, 6.624], [7.133, 5.946, 10.221], [4.78, 9.618, 12.772], [1.657, 3.068, 8.39], [7.347, 8.009, 8.313], [1.271, 4.121, 11.171], [9.432, 6.886, 9.244], [6.373, 9.893, 6.594], [3.527, 7.205, 12.331], [2.593, 4.638, 12.016], [0.225, 6.867, 10.214], [0.985, 2.749, 5.376], [1.237, 5.369, 5.502], [7.834, 1.919, 10.428], [6.233, 7.219, 6.121], [6.572, 4.59, 6.061], [0.334, 4.105, 6.073], [8.627, 8.322, 13.531], [4.036, 8.416, 16.713], [2.522, 8.69, 22.549], [0.759, 3.756, 24.364], [4.271, 7.576, 22.836], [6.017, 6.17, 22.35], [0.565, 1.949, 20.534], [6.097, 2.137, 18.681], [7.775, 0.95, 24.301], [7.762, 3.414, 18.805], [4.267, 3.76, 24.362], [0.766, 0.947, 24.307], [4.265, 2.325, 22.838], [7.991, 3.94, 16.873], [0.771, 7.573, 22.842], [9.55, 5.852, 20.324], [7.763, 3.759, 24.36], [0.795, 6.76, 17.017], [7.826, 7.322, 20.716], [1.03, 9.532, 17.127], [2.587, 2.118, 18.626], [9.514, 4.909, 23.937], [0.878, 4.786, 20.519], [6.063, 5.991, 20.226], [2.51, 0.913, 22.352], [9.339, 0.791, 20.214], [9.193, 1.781, 18.485], [4.403, 8.333, 18.618], [2.513, 4.908, 23.938], [4.262, 3.391, 18.891], [6.015, 3.441, 22.542], [0.663, 8.107, 18.512], [4.264, 6.2, 24.304], [0.761, 2.323, 22.835], [4.277, 9.008, 24.364], [7.978, 8.542, 18.93], [0.686, 7.319, 20.602], [6.016, 4.91, 23.932], [7.771, 9.009, 24.362], [6.022, 8.693, 22.541], [5.988, 0.919, 20.231], [9.889, 9.56, 19.327], [9.514, 6.169, 22.357], [2.589, 5.972, 20.266], [9.619, 4.457, 18.808], [9.524, 10.161, 23.933], [9.525, 8.691, 22.549], [6.208, 7.454, 18.643], [0.594, 3.672, 17.001], [10.481, 5.182, 14.907], [0.776, 9.006, 24.37], [5.986, 4.737, 18.536], [9.72, 5.381, 16.778], [0.996, 3.413, 18.937], [7.766, 2.325, 22.831], [6.024, 10.158, 23.932], [7.731, 4.786, 20.392], [7.536, 10.107, 20.099], [6.018, 0.916, 22.35], [7.762, 6.202, 24.309], [7.771, 7.576, 22.837], [4.268, 0.95, 24.306], [2.512, 3.437, 22.552], [9.52, 0.916, 22.346], [2.507, 6.165, 22.354], [4.485, 3.268, 16.83], [4.35, 4.822, 20.465], [4.374, 7.36, 20.636], [4.755, 10.128, 19.284], [0.765, 6.198, 24.314], [2.522, 10.158, 23.938], [7.777, 2.109, 20.694], [9.513, 3.443, 22.544], [8.793, 5.855, 13.716], [6.04, 4.845, 16.229], [6.87, 8.441, 15.328], [4.302, 2.048, 20.664], [9.661, 0.516, 16.537], [2.45, 0.429, 20.053], [7.982, 9.34, 17.104], [2.571, 7.547, 18.901], [4.388, 1.063, 16.274], [4.099, 1.395, 14.072], [2.078, 8.145, 15.63], [0.366, 2.215, 14.581], [1.796, 3.843, 15.173], [9.341, 7.012, 18.588], [2.612, 4.675, 18.673], [8.29, 6.429, 15.852]]}, "run_times": ["melt and quench of 2 cells with the learned potential PET-MAD, 64 runs (160 atoms): 1,930 to 5,071 s each on 4 vCPUs (AMD EPYC, Intel Xeon).", "r²SCAN relaxation, 128 runs (160 atoms): 90 to 915 s each on 16 vCPUs (AMD EPYC, Intel Xeon).", "HSE06 single point, 4 runs (160 atoms): 415 to 471 s each on 16 vCPUs (AMD EPYC)."]}